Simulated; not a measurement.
{"property": "core-level binding energies and their shifts (XPS)", "surface": "amorphous SiO₂ with 4.1 OH per nm²", "species": "TaF5 (tantalum pentafluoride), adsorbed whole. Its Ta is bonded to 1 O of the surface. It accepts 2 hydrogen bonds.", "series": ["Core levels after adsorption of compounds of Ta on amorphous SiO₂ with 4.1 OH per nm², changing the ligands", "Core levels after adsorption of TaF5 on hydroxylated amorphous oxides, changing the oxide", "Core levels after adsorption of TaF5 on hydroxylated SiO₂, changing its form and face", "Core levels after adsorption of TaF5 on the metals, nitrides and oxides that meet in selective deposition, changing the surface"], "slab": "The slab was cut from a glass that the learned potential PET-MAD-S 1.6 quenched from the melt, and that r²SCAN+rVV10 relaxed to zero stress. Its lower part is held, and the cut bonds there are capped with H or OH. That potential chose which silanols to condense, and annealed the top, and r²SCAN+rVV10 then chose among several forms. Here its cell has 60 O, 29 Si, 12 H, Ta and 5 F in all, on 1.45 nm², which makes 0.69 of the added species per nm². This is one patch of 1.5 nm² of one glass, whose sites differ from each other and from other patches'. It has strained small rings, and hollows about 5 Å deep. The clean face is metastable, as a rearranged form of a slab of 101 atoms lies about 1.6 eV lower in r²SCAN+rVV10.", "definition": "A binding energy is the energy that takes one electron out of that atom's core shell, with the other electrons relaxed and the nuclei held, as in the main line of an X-ray photoelectron spectrum (XPS). It counts from the clean face's vacuum level, with the substrate's own lines held where they are on the clean face, as spectra are aligned in practice. A measured spectrum counts from the sample's Fermi level, and so lies several eV lower, so it's the distances between the lines here, the substrate's included, that compare with one. A shift is this line less the other, so that a positive one is a higher binding energy. Its initial-state part is the change in the depth of the shell's Kohn–Sham level without a hole, and its final-state part is the rest, which is negative where the hole is better screened. Satellites, multiplets and vibrations are left out.", "method": "Plane-wave PAW DFT in VASP 6.6.1, in r²SCAN, HSE06 and PBEsol, all on that one structure, with a cutoff of 450 eV, real-space projectors, Gaussian smearing of 0.05 eV, the Γ point, and the Coulomb kernel cut off across the vacuum. The PAW files are O, Si_GW, H, Ta_pv and F. Each energy is the difference of two self-consistent total energies, with and without the hole (ΔSCF). The hole is spherical and has no spin, and the rest of the core is frozen. The runs have no spin. The electron leaves the slab. Our own classical correction turns the thin slab, with a hole in every cell, into a thick solid with one hole. It treats the hole as a charge in a layered dielectric (after Komsa and Pasquarello, Phys. Rev. Lett. 110, 095505, 2013), whose permittivity is the slab's own answer to a field in r²SCAN. With a hole the bands' fillings are held, with few or no empty bands, so VASP's warnings of too few bands and of their order are expected. The energy is minimised until a step gains under 3 meV, or for at most 16 steps (twice, if those still gain over 30), in PBEsol from the ground state's orbitals, and then in each other functional from the last one's. That aims at the state which grows out of the ground state, though where the hole pulls an empty level down, electrons can drift into it. Charges are Bader's, from critic2, and count the hole's own. They're only a rough guide to a shift, since a hole makes its atom's basin swell, and the border between two atoms of one element moves easily. So a species' gain of Bader electrons overstates what the hole draws from the slab, most of all where its atom is bonded to the surface. A bond here is a distance within about 0.4 Å of the sum of two covalent radii.", "scale": "The calculation gives only differences, so each functional is made to match one measured line of each element, which no shift depends on: Ta 4f7/2 at 21.6 eV from the Fermi level in tantalum (as given by the X-Ray Data Booklet), with HSE06 made to match r²SCAN on TaCl5 gas instead; F 1s at 694.31 eV in HF gas (as given by Beach, 1985); O 1s at 539.9 eV in H2O gas (as given by Ozaki et al., 2016); Si 2p3/2 at 107.1 eV in SiH4 gas (our estimate from the 107.3 eV that Ozaki et al., 2016 give for Si 2p, which we take for the doublet's centre). ", "known_errors": "Our lab check was on OH, water and small molecules on oxides, half of them on TiO₂. r²SCAN missed 14 measured shifts between two lines of one element in one sample by 0.30 eV on average, or 11% of their mean size (HSE06 by 0.31 eV and PBEsol by 0.29 eV), and by 1.1 at most, and had the right sign in 14 of the 14 of 0.2 eV or more. It missed 4 distances between lines of unlike elements by 0.34 eV on average, or 0.16% (HSE06 by 0.26 eV and PBEsol by 0.53 eV), and by 0.5 at most. That met our own marks. It had no case like this one, with such a species on this sort of substrate, so these values' errors may be larger. A transition metal's own line in a compound is less sure: r²SCAN missed 6 measured shifts of Ti, Cr, Fe and Co between gases by 0.45 eV on average, or 18% (HSE06 by 0.30 eV). The scale of Ta is set in a metallic crystal, and carries over to other materials less well. On such scales r²SCAN's binding energies of gases were off from measurements by -0.1 to +0.1 eV for Sn, -1.2 to -0.3 eV for Ti, -1.1 to -0.3 eV for Cr, +0.3 to +0.4 eV for Fe and +0.2 to +0.9 eV for Co (at most 0.3%), and no other element was tested. A distance between such a line and another element's has that error too, and shifts between like compounds should be surer. On the molecules by which we chose the PAW files, r²SCAN's shifts differed on average from those of all-electron PySCF, whose whole core relaxes, by 0.19 eV for Ta (6%; 3 molecules; 0.07 eV in the final-state part alone), 0.03 eV for F (3%; 8 molecules; 0.01 eV in the final-state part alone), 0.03 eV for O (2%; 8 molecules; 0.05 eV in the final-state part alone) and 0.18 eV for Si (7%; 6 molecules; 0.11 eV in the final-state part alone). In tests on a few insulators and semiconductors, a line moved by 0.03 eV on average and 0.16 at most with the holes twice as far apart, at the same coverage (21 holes, in PBEsol); by 0.03 eV on average and 0.10 at most with a thicker slab (9 holes, in PBEsol); by 0.01 eV on average and 0.08 at most with a finer k-mesh (15 holes, in PBEsol); by 0.03 eV on average and 0.13 at most with a cutoff of 600 eV and exact projectors (9 holes, in r²SCAN). Between our thin slabs of one compound, the distance of the substrate's own lines from each other varies by up to about 0.4 eV (0.7 in SrTiO₃). No shift of a surface species from a free molecule was checked against measurements, and such a one also has the error of the face's vacuum level. The lines are for this coverage, and include the field of the species in the other cells. In three PBEsol tests outside metals, a quarter of the coverage moved a line by 0.14 to 0.37 eV, or 14 to 27% of the species' change to the vacuum level. A line also depends on its structure: bonds 0.02 Å shorter moved one molecule's Hf 4f by 0.22 eV.", "substrate": {"about": "Its own lines are of a hole on one atom near the clean slab's middle, which is only 5 Å under its outermost atoms, moved by their initial-state shifts to the mean of that element's atoms there.", "binding_energy_eV": {"Si 2p3/2": {"r²SCAN": 108.86, "HSE06": 108.91, "PBEsol": 108.59}, "O 1s": {"r²SCAN": 538.2, "HSE06": 538.17, "PBEsol": 538.16}}, "standard_deviation_of_those_atoms'_levels_in_r²SCAN_eV": {"Si": 0.18, "O": 0.16}, "electronic_permittivity_in_the_slab's_middle_in_r²SCAN": 2.3, "change_of_the_vacuum_level_from_the_clean_face's_in_r²SCAN_eV": 0.41}, "lines": [{"line": "Ta 4f7/2", "atom": "Ta1", "which_is": "Ta in TaF5, bonded to 5 F, and to O of the surface", "atoms_like_it_with_itself": 1, "bond_lengths_ang": {"F": [1.84, 1.87, 1.87, 1.9, 1.92], "surface O": [2.2]}, "height_over_the_clean_face's_outermost_heavy_atom_ang": 2.0, "binding_energy_eV": {"r²SCAN": 34.57, "HSE06": 34.74, "PBEsol": 33.85}, "shifts": [{"from": "free TaF5's Ta bonded to 5 F", "eV": {"r²SCAN": -1.41, "HSE06": -1.4, "PBEsol": -1.48}, "initial-state_part_in_r²SCAN_eV": -0.48, "final-state_part_in_r²SCAN_eV": -0.93}], "in_r²SCAN": {"bader_charge_without_and_with_the_hole_e": [3.15, 3.14], "species'_gain_of_bader_electrons_with_the_hole": 0.18, "correction_for_the_hole's_images_already_included_eV": 2.57}}, {"line": "F 1s", "atom": "F2", "which_is": "F in TaF5, bonded to Ta", "atoms_like_it_with_itself": 4, "bond_lengths_ang": {"Ta": [1.87]}, "height_over_the_clean_face's_outermost_heavy_atom_ang": 2.3, "binding_energy_eV": {"r²SCAN": 691.48, "HSE06": 691.49, "PBEsol": 691.44}, "shifts": [{"from": "free TaF5's F bonded to Ta (the mean of 5 such atoms, at 693.10 eV in r²SCAN, which lie from 692.56 to 693.46)", "eV": {"r²SCAN": -1.61, "HSE06": -1.63, "PBEsol": -1.64}, "initial-state_part_in_r²SCAN_eV": -0.88, "final-state_part_in_r²SCAN_eV": -0.73}], "in_r²SCAN": {"bader_charge_without_and_with_the_hole_e": [-0.63, 0.07], "species'_gain_of_bader_electrons_with_the_hole": 0.09, "range_of_the_like_atoms'_initial-state_shifts_from_this_one_eV": [-0.04, 0.2], "correction_for_the_hole's_images_already_included_eV": 2.6}}, {"line": "F 1s", "atom": "F3", "which_is": "F in TaF5, bonded to Ta", "atoms_like_it_with_itself": 1, "bond_lengths_ang": {"Ta": [1.84]}, "height_over_the_clean_face's_outermost_heavy_atom_ang": 3.7, "binding_energy_eV": {"r²SCAN": 692.08, "HSE06": 692.09, "PBEsol": 692.01}, "shifts": [{"from": "free TaF5's F bonded to Ta (the mean of 5 such atoms, at 693.10 eV in r²SCAN, which lie from 692.56 to 693.46)", "eV": {"r²SCAN": -1.02, "HSE06": -1.03, "PBEsol": -1.07}, "initial-state_part_in_r²SCAN_eV": -0.28, "final-state_part_in_r²SCAN_eV": -0.74}], "in_r²SCAN": {"bader_charge_without_and_with_the_hole_e": [-0.61, 0.08], "species'_gain_of_bader_electrons_with_the_hole": 0.12, "correction_for_the_hole's_images_already_included_eV": 2.67}}, {"line": "O 1s", "atom": "O4", "which_is": "surface O bonded to H and Si, and to Ta of the species", "atoms_like_it_with_itself": 1, "bond_lengths_ang": {"H": [1.03], "Si": [1.64], "species Ta": [2.2]}, "hydrogen_bonds": ["donated to O, 1.47 Å from the H"], "height_over_the_clean_face's_outermost_heavy_atom_ang": -0.1, "binding_energy_eV": {"r²SCAN": 539.19, "HSE06": 539.23, "PBEsol": 539.12}, "shifts": [{"from": "the substrate's own line", "eV": {"r²SCAN": 0.98, "HSE06": 1.06, "PBEsol": 0.96}, "initial-state_part_in_r²SCAN_eV": 0.83, "final-state_part_in_r²SCAN_eV": 0.15}], "in_r²SCAN": {"bader_charge_without_and_with_the_hole_e": [-1.49, -0.87], "correction_for_the_hole's_images_already_included_eV": 2.38}}], "agreement_of_the_functionals": {"shifts_whose_sign_they_agree_on": 4, "shifts_whose_sign_they_disagree_on": 0, "their_mean_span": "0.07 eV, or 5% of the shifts' mean size"}, "clean_face's_top_atoms'_binding_energies_in_r²SCAN_eV": ["O bonded to H and Si, 0.0 Å deep: 537.80", "O bonded to H and Si, 0.4 Å deep: 538.92", "O bonded to 2 Si, 2.8 Å deep: 538.15"], "structure": {"about": "In Å, with z along the outward normal. The atoms with lines are numbered, and the rest of the species and the slab's nearest atoms follow.", "cell_ang": [[12.048, 0.0, 0.0], [-0.184, 12.041, 0.0], [0.0, 0.0, 24.0]], "atoms": ["Ta1 0.00 0.00 0.00", "F2 -1.82 0.23 0.34", "F3 0.46 -0.35 1.75", "O4 -0.47 0.42 -2.10", "F 0.24 1.89 -0.02", "F -0.27 -1.74 -0.63", "F 1.82 -0.12 -0.61", "H -0.32 1.40 -2.37", "Si -0.52 -0.59 -3.40", "H 2.93 -1.08 -1.66", "H 0.37 2.92 -1.58", "O 0.13 2.80 -2.52", "O -0.77 0.39 -4.68", "O 0.81 -1.51 -3.41", "O -1.74 -1.62 -3.27", "O 3.27 -1.63 -2.37", "H 0.28 -3.80 -3.41", "Si 2.39 -1.75 -3.70", "O -0.63 -4.10 -3.27"]}, "run_times": ["the ground state of a slab in VASP, in PBEsol and then r²SCAN and then HSE06, with its answer to a field (107 atoms): 1,054 s on 16 vCPUs (AMD EPYC).", "a core hole of a slab in VASP, in PBEsol and then r²SCAN and then HSE06, 4 runs (107 atoms): 481 to 765 s each on 16 vCPUs (AMD EPYC, Intel Xeon)."]}